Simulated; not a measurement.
{"material": "P6₃mc BeO(11-20) on Fm-3m VN(100)", "what": "A dielectric film's permittivity, and the inverse capacitance of its ideal interface, calculated in r²SCAN+rVV10", "check_against_measurements": "The interface capacitance from this method failed its check against measurements, so it is only an ideal, abrupt interface's and shouldn't be taken for a real device's. On six measured capacitors it did worse than guessing, being about 60 m²/F too low for two of amorphous Al₂O₃, for which sapphire stood in, and from 7 too low to 9 too high for the others. The permittivities were far better than guessing, but also missed the bars that were set beforehand: the static one through a few crystals with soft modes, and the electronic one narrowly.", "cell": {"method": "Both lattices are from r²SCAN+rVV10 in VASP, and the electrode is strained to fit the film. This is the pair's smallest fit, whose faces needn't be those that would grow. The learned potential PET-MAD, with D3's dispersion, relaxed 32 placings and chose the endings and how the two lie. r²SCAN+rVV10 in our DFT code then relaxed the stack to 0.01 eV/Å, within any symmetry that it nearly had, and with the electrode's last 3 Å held where that potential left it. The DFT runs have no spin. It wasn't searched for unstable modes, and nothing tests whether the two would react.", "film": {"bulk_lattice_lengths_A": [2.689, 2.689, 4.366], "atoms": 128, "thickness_between_outer_atoms_A": 20.3, "plane_at_the_interface_before_relaxing": "4 Be and 4 O"}, "electrode": {"bulk_lattice_lengths_A": [4.099, 4.099, 4.099], "atoms": 50, "thickness_between_outer_atoms_A": 8.8, "plane_at_the_interface_before_relaxing": "5 V and 5 N", "strain_in_the_plane": "+1.6% and −4.7%"}, "shortest_distance_across": "1.86 Å, from the electrode's N to the film's Be"}, "definitions": "The permittivity is along the film's normal. For a film of thickness t, 1/C per area is t/(ε ε₀) plus this one interface's inverse capacitance, and a capacitor's other interface adds its own. t counts from where the film would begin if all its atoms had the density of its middle, and each Å by which that plane is moved into the film adds 11.29/ε m²/F. A negative value only means that the film acts thinner than t. The added oxide thickness is the same quantity in Å of SiO₂. The electrode's imperfect screening is included. A small part of that, the Fermi level's rise within its bands, was worked out from its levels outside the program. Here t counts from 1.23 Å above the electrode's highest atom. Our DFT code's own output counts t from the input's dielectric_boundary, midway between the two sides, and lacks that small part, so it prints another value.", "with_relaxed_ions": {"method": "r²SCAN+rVV10, on 4×4 k-points with 0.15 eV of Gaussian smearing. A charged sheet over the film draws in 3×10¹² electrons per cm², and the values come from a straight line through the potential's change in the film. The ions relax in its field, at 0 K, with the film free along its normal and in shear but clamped in its plane. Constant forces cancel those that the first relaxation left.", "program": "Our DFT code (PAW, 500 eV)", "known_error": "The permittivity was a median of 4% from measurements at room temperature, on 39 crystals, but four of the five measured above 30 came out 18 to 110% too high. The inverse capacitance failed its check, and in trials on about 40 stacks a thicker film, a tighter relaxation or an electrode's finer k-mesh moved it by up to 0.8 m²/F, but for one that then fell into another structure.", "errors_from_the_lines_bend_and_any_leak_alone": {"permittivity": 0.01, "inverse_capacitance_m2_per_F": 0.03}, "static_permittivity": 6.7, "inverse_interface_capacitance_m2_per_F": 0.4, "added_oxide_thickness_A": 0.1}, "with_frozen_ions": {"method": "r²SCAN+rVV10, on 4×4 k-points with 0.15 eV of Gaussian smearing. A charged sheet over the film draws in 3×10¹² electrons per cm², and the values come from a straight line through the potential's change in the film. The ions are frozen.", "program": "Our DFT code (PAW, 500 eV)", "known_error": "The permittivity was 5% too high on average, against 36 measured crystals. This inverse capacitance wasn't compared with measurements. A k-mesh twice as fine moved it by up to 0.3 m²/F on ten electrodes. VASP repeated it within 0.5 on five of the six stacks that had a value in both codes.", "errors_from_the_lines_bend_and_any_leak_alone": {"permittivity": 0.003, "inverse_capacitance_m2_per_F": 0.04}, "electronic_permittivity": 2.95, "inverse_interface_capacitance_m2_per_F": 3.4, "added_oxide_thickness_A": 1.2}, "bulk_crystal": {"method": "The dielectric response of the film's bulk crystal in r²SCAN+rVV10, along the film's normal, at 0 K and in a fixed cell", "program": "our DFT code", "known_error": "Against measurements, the electronic value was 5% too high on average (41 crystals). The static one was a median of 5% off (43), but up to 60% too high where a mode is soft, and over three times too high in rutile.", "pressure_at_this_lattice_GPa": -0.4, "static_permittivity": 6.71, "electronic_permittivity": 2.95}, "structure": {"about": "As relaxed above. The first 128 atoms are the film's.", "cell_in_the_plane_A": [[4.366, 4.657], [-4.366, 4.657]], "symbols": "Be Be O O Be Be O O Be Be O O Be Be O O Be Be O O Be Be O O Be Be O O Be Be O O Be Be O O Be Be O O Be Be O O Be Be O O Be Be O O Be Be O O Be Be O O Be Be O O Be Be O O Be Be O O Be Be O O Be Be O O Be Be O O Be Be O O Be Be O O Be Be O O Be Be O O Be Be O O Be Be O O Be Be O O Be Be O O Be Be O O Be Be O O Be Be O O V N V N V N V N V N V N V N V N V N V N V N V N V N V N V N V N V N V N V N V N V N V N V N V N V N", "positions_A": "-0.16 5.21 36.68; 2.02 3.99 36.68; -1.67 5.35 36.85; 0.52 3.85 36.85; -0.05 7.69 35.60; -2.23 6.17 35.60; 2.67 3.05 35.56; 0.48 1.49 35.56; -0.05 5.38 34.18; 2.13 3.83 34.18; -1.70 5.38 34.20; 0.48 3.82 34.20; -0.05 7.71 32.86; -2.23 6.15 32.86; 2.67 3.05 32.85; 0.48 1.50 32.85; -0.05 5.38 31.51; 2.13 3.83 31.51; -1.70 5.38 31.51; 0.48 3.83 31.51; -0.05 7.71 30.17; -2.24 6.15 30.17; 2.66 3.05 30.17; 0.48 1.50 30.16; -0.05 5.38 28.82; 2.13 3.83 28.82; -1.70 5.38 28.82; 0.48 3.83 28.82; -0.05 7.71 27.48; -2.24 6.15 27.48; 2.66 3.05 27.48; 0.48 1.50 27.48; -0.05 5.38 26.14; 2.13 3.83 26.14; -1.70 5.38 26.14; 0.48 3.83 26.13; -0.05 7.71 24.79; -2.24 6.15 24.79; 2.66 3.05 24.79; 0.48 1.50 24.79; -0.05 5.38 23.45; 2.13 3.83 23.45; -1.70 5.38 23.45; 0.48 3.82 23.45; -0.05 7.71 22.11; -2.24 6.15 22.11; 2.66 3.05 22.11; 0.48 1.50 22.10; -0.05 5.37 20.77; 2.12 3.82 20.77; -1.71 5.37 20.77; 0.47 3.82 20.75; -0.05 7.71 19.46; -2.24 6.15 19.44; 2.66 3.05 19.45; 0.48 1.49 19.39; -0.07 5.33 18.08; 2.11 3.85 18.07; -1.71 5.36 18.07; 0.46 3.82 18.02; -0.16 7.53 17.04; -2.31 6.33 16.96; 2.72 3.05 16.86; 0.57 1.56 16.69; -0.16 0.56 36.68; -2.35 3.99 36.68; 2.70 5.35 36.85; 0.52 8.51 36.85; -0.05 3.03 35.60; 2.13 6.17 35.60; -1.70 3.05 35.56; 0.48 6.15 35.56; -0.05 0.72 34.18; -2.24 3.83 34.18; 2.66 5.38 34.20; 0.48 8.48 34.20; -0.05 3.05 32.86; 2.13 6.15 32.86; -1.70 3.05 32.85; 0.48 6.15 32.85; -0.05 0.72 31.51; -2.24 3.83 31.51; 2.66 5.38 31.51; 0.48 8.48 31.51; -0.05 3.05 30.17; 2.13 6.15 30.17; -1.70 3.05 30.16; 0.48 6.15 30.17; -0.05 0.72 28.82; -2.24 3.83 28.82; 2.66 5.38 28.82; 0.48 8.48 28.82; -0.05 3.05 27.48; 2.13 6.15 27.48; -1.70 3.05 27.48; 0.48 6.15 27.48; -0.05 0.72 26.13; -2.24 3.83 26.13; 2.66 5.38 26.14; 0.48 8.48 26.14; -0.05 3.05 24.79; 2.13 6.15 24.79; -1.70 3.05 24.79; 0.48 6.15 24.79; -0.05 0.72 23.45; -2.24 3.82 23.45; 2.66 5.38 23.45; 0.48 8.48 23.45; -0.06 3.05 22.10; 2.13 6.15 22.11; -1.70 3.05 22.10; 0.48 6.15 22.11; -0.05 0.73 20.75; -2.23 3.82 20.75; 2.67 5.38 20.76; 0.48 8.49 20.77; -0.06 3.04 19.38; 2.13 6.16 19.44; -1.71 3.05 19.40; 0.48 6.15 19.44; -0.04 0.74 17.98; -2.23 3.82 18.00; 2.67 5.38 18.07; 0.50 8.50 18.07; -0.11 3.03 16.59; 2.00 6.25 16.93; -1.71 2.96 16.69; 0.47 6.16 16.85; -0.03 8.33 6.26; 0.85 6.47 6.00; 0.84 6.48 8.07; -0.03 8.34 8.20; -0.09 8.49 10.37; 0.80 6.52 10.16; 0.96 6.30 12.19; -0.04 8.27 12.29; -0.05 8.29 14.13; 0.87 6.46 14.27; -1.78 2.74 6.26; 3.47 5.54 6.00; 3.46 5.54 8.07; -1.78 2.75 8.20; -1.77 2.60 10.35; 3.48 5.57 10.25; 3.40 5.53 12.41; -1.79 2.75 12.35; -1.79 2.87 14.38; 3.38 5.47 14.51; -0.90 5.54 6.26; -0.03 3.67 6.00; -0.03 3.68 8.07; -0.90 5.54 8.20; -0.95 5.61 10.35; -0.03 3.67 10.29; -0.10 3.64 12.67; -0.84 5.45 12.35; -0.74 5.39 14.28; 0.07 3.58 14.83; 1.72 4.60 6.26; -1.77 7.40 6.00; -1.78 7.41 8.07; 1.72 4.61 8.20; 1.64 4.70 10.36; 2.60 2.83 10.13; -1.79 7.18 12.12; 1.72 4.43 12.35; 1.82 4.41 14.25; -1.75 7.28 14.25; 0.84 1.81 6.26; -2.65 4.61 6.00; -2.65 4.61 8.07; 0.84 1.82 8.20; 0.97 1.81 10.35; -2.64 4.57 10.25; -2.64 4.64 12.41; 0.79 1.80 12.38; 0.76 1.56 14.37; -2.63 4.59 14.52"}, "run_times": ["structure search with the learned potential PET-MAD and D3 (178 atoms): 549 s on 16 vCPUs (AMD EPYC).", "r²SCAN+rVV10 relaxation of the stack in our DFT code (178 atoms): 296 s on 32 vCPUs (AMD EPYC).", "r²SCAN+rVV10 gating of the stack with frozen ions in our DFT code (178 atoms): 579 s on 16 vCPUs (AMD EPYC).", "r²SCAN+rVV10 gating of the stack with relaxed ions in our DFT code (178 atoms): 1,450 s on 32 vCPUs (AMD EPYC).", "r²SCAN+rVV10 dielectric response of the bulk crystal in our DFT code (4 atoms): 13 s on 16 vCPUs (AMD EPYC)."]}